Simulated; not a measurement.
{"what": "The passage of one Ne atom from the gas through graphene with a divacancy whose 4 rim atoms are replaced by N.", "series": ["Gases through graphene with a divacancy whose 4 rim atoms are replaced by N (the gas changes)", "Ne through openings in graphene (the opening changes)"], "method": "Plane-wave PAW DFT in VASP 6.6.1, with Gaussian smearing of 0.05 eV, and a correction of the energy for the cell's dipole. Structures, and every value that names no other method, are from r²SCAN+rVV10 on a shifted 2×2 k-mesh, at its own lattice constant. Structures, paths and vibrations are on quicker settings (450 eV, coarser grids and softer datasets), and the values under energies are single points at 500 eV. At each minimum and top the next lower total moment was tried too. So was the next higher, if the free guest and the empty sheet have that much, if moments were opposed, or if the gap for turning a spin was under 1.2 eV. Where a low-lying state had two or more unpaired electrons on separate atoms, one start with those opposed was tried as well. The values of HSE06+D3(BJ), rev-vdW-DF2, RPBE+D3(0) are single points at those structures, from r²SCAN+rVV10's lowest spin state and any of another total within 0.4 eV, and not their own minima or saddles. D3 is added by the library dftd3, with no three-body term. Each value under energies includes the change that r²SCAN+rVV10 gave on a shifted 4×4 k-mesh. The periodic cell is neutral, with one guest, and the sheet free-standing, with no substrate or field. Spin is collinear, with no spin–orbit coupling. Energies are static, with no zero-point or thermal terms, except where they say so.", "search": "The learned potential PET-MAD-S 1.6 proposed the structures. It relaxed the gas from 36 random places and turns within the sheet, each at a fixed height and within 2.1 Å of the defect's middle, and from ten above it. From 1 of the lowest of those in which the gas and the sheet stayed whole, it pulled the gas out to both sides, which gave 1 whole way through. r²SCAN+rVV10 followed the lowest from end to end, by our own optimiser: each image was relaxed across the path, with a spring to its proposed place, and the saddles of any highest humps were then converged with no spring. A saddle's order was tested only in the gas's own vibrations. Minima were relaxed in r²SCAN+rVV10 with every atom free and the cell fixed. No way was tried on which the gas comes out in pieces or changes atoms with the sheet, and reactions weren't searched for, so a lower route or minimum may exist.", "lab_check": "This kind missed four of its five marks against measurements, in r²SCAN+rVV10, one of them only for want of two rates. The barriers out of bilayer silica's cage for Ar, Kr and Xe are 1% under, 11% over and 22% over those that we infer from release temperatures on Ru (Zhong et al., Adv. Funct. Mater. 29, 1806583), so their rise from Ar to Xe is 57% too steep. Ten wells on graphene are 19% deeper in all than values scaled from graphite's, and neon's twice as deep. Three wells' heights are within 4%. Of twelve measured limits on rates through perfect sheets, ten are met, and for two we have no rate. We found no measured barrier for a known vacancy, boundary or hole, so those are unchecked.", "known_errors": "The search can miss a lower path or minimum. Eight random cases were searched again, harder and from another seed: seven gave the same within 2 meV, and one a top 16% higher. In cells 1.8 times as large, three cases on graphene and h-BN had tops and wells within 7%. The other functionals are at the main one's lattice constant, so part of their spread is strain. In graphene and h-BN, RPBE gains about 0.8 eV for each Å by which the sheet's bonds lengthen in all, which can be most of a low barrier, and rev-vdW-DF2 a third of that. On the chalcogenides that turns the relaxations' noise into up to 0.01 eV, or all of helium's well. ", "definitions": "Energies count from the free, relaxed gas and the empty sheet, unless they say otherwise. The path runs from above the sheet to below it. A height is that of the gas's centre of mass over the sheet's middle plane, as that lies about the opening. A well is a minimum in which the gas is whole, and none of its atoms lies within 1.2 times their covalent radii's sum of one of the sheet's. A minimum that fails that test counts as bonded, but for a noble gas's. The energy that is simply called the well's is that of the lowest before the path's first hump, or where the faces are alike, of any deeper one after its last, whose mirror image would come first. One within the opening is any between the first and last humps, and can lie outside the sheet. The contacts are the shortest, and the tightest for the atoms' covalent radii, and needn't be whole shells. An element's widening is the mean move, away from the gas and within the sheet's plane, of its atom that is nearest to the gas and any up to 0.3 Å further.", "empty_sheet": {"cell": "C66N4", "lattice_constant_A": 2.456, "faces_are_alike": true, "widest_straight_channel_radius_to_the_nuclei_A": 1.91, "buckling_A": 0.31, "cell_moment_muB": 0, "about": "It was relaxed from the lowest form that an earlier search, in our DFT code, had found from starts near the plain cut. One whose atoms have hopped to other sites could be lower.", "largest_move_as_the_opening_relaxed_A": 0.17}, "free_gas": {"moment_muB": 0}, "energies": {"top_over_the_free_gas_eV": {"r²SCAN+rVV10": 3.1, "HSE06+D3(BJ)": 3.35, "rev-vdW-DF2": 3.07, "RPBE+D3(0)": 3.26}, "well_over_the_free_gas_eV": {"r²SCAN+rVV10": -0.075, "HSE06+D3(BJ)": -0.031, "rev-vdW-DF2": -0.049, "RPBE+D3(0)": -0.047}, "top_over_the_well_eV": {"r²SCAN+rVV10": 3.17, "HSE06+D3(BJ)": 3.38, "rev-vdW-DF2": 3.12, "RPBE+D3(0)": 3.31}}, "agreement": {"top_over_the_free_gas": "The 4 functionals span 0.28 eV (9% of r²SCAN+rVV10's value), and agree on the sign.", "well_over_the_free_gas": "The 4 functionals span 0.044 eV (59% of r²SCAN+rVV10's value), and agree on the sign."}, "the_gas's_vibrations_per_cm": {"about": "Harmonic, with the sheet held still, and negative where imaginary. Those under about 100 are within the noise.", "at_the_top": [447, 466], "along_the_path": -238}, "what_zero_point_energy_would_add_to_the_top_eV": 0.057, "rates": {"about": "Passages a second through one opening, from the gas at 1 bar, by harmonic transition-state theory with no tunnelling: the prefactor times exp(−top/kT). The prefactor has the ideal gas's free energy, and its vibrations and zero-point energy, free and at the top, with the sheet held still and soft or imaginary modes taken as at least 50 cm⁻¹. It counts one saddle, however many alike there are, and assumes that the opening is empty, so it's rough, by a factor of ten or more. A method whose rate would exceed that at which the gas arrives at the channel is left out.", "at_25_C": {"the_gas's_entropy_J_per_mol_K": 146, "log10_of_arrivals_per_s": 8.6, "log10_of_the_prefactor_per_s": 5.4, "log10_of_the_rate_per_s": {"r²SCAN+rVV10": -47.0, "HSE06+D3(BJ)": -51.2, "rev-vdW-DF2": -46.5, "RPBE+D3(0)": -49.7}, "spread_in_decades": 4.7}, "at_400_C": {"the_gas's_entropy_J_per_mol_K": 163, "log10_of_arrivals_per_s": 8.4, "log10_of_the_prefactor_per_s": 5.7, "log10_of_the_rate_per_s": {"r²SCAN+rVV10": -17.5, "HSE06+D3(BJ)": -19.4, "rev-vdW-DF2": -17.3, "RPBE+D3(0)": -18.7}, "spread_in_decades": 2.1}}, "well_before_the_top": {"height_A": 2.46, "from_the_axis_A": 0.47, "closest_contacts_A": ["Ne to N 3.10", "Ne to N 3.10", "Ne to N 3.21", "Ne to N 3.21", "Ne to C 3.35", "Ne to C 3.36"], "bader_charge_e": -0.01, "largest_move_of_a_sheet_atom_A": 0.02, "cell_moment_muB": 0}, "top_of_the_path": {"height_A": 0.0, "from_the_axis_A": 0.0, "closest_contacts_A": ["Ne to N 2.12", "Ne to N 2.12", "Ne to N 2.12", "Ne to N 2.12"], "bader_charge_e": -0.04, "widening_A": {"N": 0.11}, "largest_move_of_a_sheet_atom_A": 0.49, "cell_moment_muB": 0, "energy_of_deforming_the_sheet_alone_eV": 0.98}, "path": {"about": "In r²SCAN+rVV10 on the quicker settings and the coarser mesh, with the smearing's entropy. Here energies count from the first image, in which the gas is already near the sheet, at about -0.04 eV from the free gas. The images include the saddles that were climbed. The others are only roughly relaxed, on springs, and can lie a few per cent over those. Of two humps that mirror each other only one was climbed.", "images_height_A": [3.15, 2.61, 2.06, 1.55, 1.01, 0.49, 0.0, -0.48, -1.0, -1.53, -2.06, -2.61, -3.16], "images_eV": [0.0, -0.02, 0.01, 0.28, 1.16, 2.49, 3.13, 2.53, 1.2, 0.31, 0.01, -0.03, 0.0], "saddles": [{"height_A": 0.0, "eV": 3.13}]}, "structures": {"about": "Cartesian positions in Å, from r²SCAN+rVV10, of the guest and then of 24 of the sheet's atoms about its way.", "cell": [[14.737, 0.0, 0.0], [-7.368, 12.762, 0.0], [0.0, 0.0, 14.0]], "empty": ["C -1.75 2.47 -0.07", "N -0.57 1.83 -0.16", "C -1.82 3.90 -0.04", "C 1.82 -3.90 0.04", "N 0.57 -1.83 0.15", "C 1.75 -2.47 0.07", "N 1.87 0.42 -0.16", "C 3.02 -0.28 -0.07", "C 0.58 2.49 -0.13", "C 1.87 1.75 -0.13", "C -0.60 4.62 -0.05", "C 0.62 3.92 -0.06", "C 2.99 -1.72 0.00", "C 4.29 0.38 -0.04", "C 3.08 2.50 -0.06", "C 4.31 1.79 -0.05", "C -4.29 -0.38 0.04", "C -3.08 -2.50 0.06", "C -3.02 0.28 0.07", "N -1.87 -0.42 0.15", "C -2.99 1.73 0.00", "C -0.62 -3.92 0.06", "C -1.87 -1.75 0.13", "C -0.58 -2.49 0.13"], "well_before_the_top": ["Ne 0.23 0.40 2.46", "C -1.75 2.47 -0.08", "N -0.57 1.83 -0.18", "C -1.82 3.90 -0.05", "C 1.82 -3.90 0.05", "N 0.57 -1.83 0.17", "C 1.75 -2.47 0.07", "N 1.87 0.42 -0.18", "C 3.02 -0.28 -0.08", "C 0.58 2.49 -0.15", "C 1.87 1.75 -0.15", "C -0.60 4.62 -0.05", "C 0.62 3.91 -0.07", "C 2.99 -1.73 0.00", "C 4.29 0.38 -0.05", "C 3.08 2.50 -0.07", "C 4.31 1.79 -0.05", "C -4.29 -0.38 0.05", "C -3.08 -2.50 0.07", "C -3.02 0.28 0.07", "N -1.87 -0.42 0.17", "C -2.99 1.73 0.00", "C -0.62 -3.91 0.07", "C -1.87 -1.75 0.14", "C -0.58 -2.49 0.14"], "top_of_the_path": ["Ne 0.00 0.00 0.00", "C -1.78 2.50 -0.26", "N -0.63 1.92 -0.63", "C -1.83 3.92 -0.16", "C 1.83 -3.92 0.16", "N 0.63 -1.92 0.63", "C 1.78 -2.50 0.26", "N 1.98 0.42 -0.63", "C 3.05 -0.29 -0.26", "C 0.57 2.51 -0.54", "C 1.89 1.75 -0.54", "C -0.60 4.63 -0.20", "C 0.62 3.92 -0.29", "C 3.00 -1.73 0.00", "C 4.31 0.38 -0.16", "C 3.08 2.50 -0.29", "C 4.31 1.79 -0.20", "C -4.31 -0.37 0.16", "C -3.08 -2.50 0.29", "C -3.05 0.29 0.26", "N -1.98 -0.42 0.63", "C -3.00 1.73 0.00", "C -0.62 -3.92 0.29", "C -1.89 -1.74 0.54", "C -0.57 -2.51 0.54"]}, "run_times": ["r²SCAN+rVV10 relaxations of the perfect sheet's unit in VASP, at eight lattice constants (2 atoms): 292 s on 8 vCPUs (AMD EPYC).", "r²SCAN+rVV10 relaxation in VASP, with any trials of other spin states, 5 runs (70 to 71 atoms): 997 to 1,766 s each on 16 vCPUs (AMD EPYC, Intel Xeon).", "a search for resting places and paths, by the learned potential PET-MAD-S 1.6 (71 atoms): 194 s on 8 vCPUs (Intel Xeon).", "r²SCAN+rVV10 relaxation of one image across its path, in VASP, 13 runs (71 atoms): 272 to 859 s each on 16 vCPUs (AMD EPYC, Intel Xeon).", "r²SCAN+rVV10 search for a saddle in VASP, with the guest's vibrations and any trials of other spin states there (71 atoms): 3,103 s on 16 vCPUs (AMD EPYC).", "single points in VASP, with any trials of other spin states, by r²SCAN+rVV10, rev-vdW-DF2, RPBE+D3(0), 3 runs (70 to 71 atoms): 2,831 to 5,310 s each on 16 vCPUs (AMD EPYC, Intel Xeon).", "single points in VASP, with any trials of other spin states, by r²SCAN+rVV10, HSE06+D3(BJ), 3 runs (70 to 71 atoms): 1,982 to 2,733 s each on 32 vCPUs (AMD EPYC).", "single points in VASP, with any trials of other spin states, by r²SCAN+rVV10 (70 atoms): 2,148 s on 16 vCPUs (Intel Xeon).", "single points in VASP, with any trials of other spin states, by r²SCAN+rVV10, rev-vdW-DF2, RPBE+D3(0) (1 atoms): 257 s on 8 vCPUs (AMD EPYC).", "single points in VASP, with any trials of other spin states, by r²SCAN+rVV10, HSE06+D3(BJ) (1 atoms): 100 s on 8 vCPUs (AMD EPYC).", "single points in VASP, with any trials of other spin states, by r²SCAN+rVV10 (1 atoms): 58 s on 8 vCPUs (AMD EPYC)."]}